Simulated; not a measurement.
{"formula": "NaBiSeS", "space_group": "R3m", "property": "refractive index and optical absorption", "method": {"name": "r²SCAN with spin–orbit coupling, by independent particles, with the shift that would give HSE06's gap without the coupling, and without excitons, local fields or phonons", "program": "dft", "known_error": "In our tests it missed 15 measured gaps of compounds of Tl, Pb or Bi by 0.4 eV on average, mostly too low, and eight refractive indices were 4% too high."}, "notes": ["Each transition is smeared by 0.1 eV, which limits how well an onset is placed.", "The remaining notes are on the crystal's structure and ground state.", "Without spin–orbit coupling, the gap in r²SCAN+rVV10 of a compound of Pb, Bi or Po can be far wider than the real one, as it is in PbTe and Bi₂Te₃.", "With spin–orbit coupling a gap in r²SCAN+rVV10 is usually too narrow, so it needn't be nearer the real one than the gap without."], "values": {"refractive_index_at_long_wavelengths": 3.21, "electronic_permittivity": 10.3, "refractive_index_at_589_nm": 3.99, "refractive_index_at_589_nm_by_polarisation": {"across c": 4.26, "along c": 3.44}, "birefringence_at_long_wavelengths": 0.329, "birefringence_at_589_nm": 0.824, "abbe_number": null, "onset_of_direct_absorption_at_1_per_μm_eV": 1.49, "onset_above_band_gap_eV": 0.21, "onset_of_direct_absorption_at_10_per_μm_eV": 1.96, "direct_absorption_at_589_nm_per_μm": 19, "efficiency_of_an_ideal_solar_cell_0.5_μm_thick_by_direct_absorption_percent": 26.6}, "structure": {"cell": {"a": 4.1, "c": 20.529}, "sites": [["Na", "3a", 0, 0, 0], ["Bi", "3a", 0, 0, 0.4922], ["Se", "3a", 0, 0, 0.2425], ["S", "3a", 0, 0, 0.7479]], "relaxed_in": "r²SCAN+rVV10", "starting_structure": "a calculated one from the Open Quantum Materials Database"}, "ground_state": {"method": "r²SCAN+rVV10", "program": "dft", "energy_above_hull_meV_per_atom": 3, "magnetic_order": "none"}, "notes_on_the_results": {"notes": ["Every transition is moved up by 0.26 eV, which without the coupling would make the least direct gap 2.06 eV, as in HSE06. The coupling narrows r²SCAN's least direct gap by 0.64 eV, to 1.16 eV, which the shift makes 1.42 eV. It narrows r²SCAN's band gap by 0.64 eV, and the same change turns the 1.93 eV in HSE06 into 1.29 eV.", "The polarisations' onsets lie close together: their spread, from where one reaches 1 per μm to where all do, is 0.04 eV.", "Up to 8 eV, the mean ε₂, smoothed by 0.1 eV, has peaks of 17 at 3.4 eV, 13 at 4.7 eV and 4.2 at 6.6 eV.", "Light of 589 nm lies above the direct gap, so the index there is the real part of a complex one, which we haven't tested and which can change fast with the wavelength. The mean index doesn't rise from 656 nm to 486, where it is 4.03 and 3.86, so it has no Abbe number.", "Sunlight (AM1.5G) offers 36.1 mA/cm² above the band gap of 1.29 eV, of which a film 500 nm thick on a mirror, with no reflection at its front, absorbs 29.3 by direct transitions. With only the radiative loss of a perfect absorber with that gap, a film's efficiency would be 26.6%.", "Without the coupling, by the same functional and shift, absorption would reach 1 per μm at 2.35 eV, which is 0.42 eV above its band gap of 1.93 eV; the spread between polarisations would be 0.33 eV; at 589 nm the absorption would be 0.27 per μm and the index 3.50; a film's efficiency would be 14.4%."]}, "run_times": {"this_property": ["r²SCAN single point, 2 runs (4 atoms): 5 s (108 k-points) and 13 s (400 k-points) on 4 vCPUs (Intel Xeon).", "r²SCAN single point with band energies, 4 runs (4 atoms, 108 k-points): from 8 s (bands at 15 k-points) to 12 s (bands at 68 k-points) on 4 vCPUs (Intel Xeon), summing to 41 s.", "HSE06 single point with band energies (4 atoms, 108 k-points, bands at 3 k-points): 25 s on 16 vCPUs (Intel Xeon).", "r²SCAN+SOC single point with band energies (4 atoms, 108 k-points, with a search for the band edges over many further k-points): 7 s on 16 vCPUs (Intel Xeon).", "r²SCAN+SOC single point with independent-particle optics (4 atoms, 256 k-points, 32,000-point k-mesh for the optics, 84 bands): 7.5 min on 16 vCPUs (Intel Xeon).", "r²SCAN single point with independent-particle optics (4 atoms, 256 k-points, 32,000-point k-mesh for the optics, 42 bands): 2.6 min on 16 vCPUs (Intel Xeon).", "r²SCAN single point with independent-particle optics (4 atoms, 196 k-points, 42 bands, k·p interpolation between the k-points): 17 s on 4 vCPUs (Intel Xeon).", "Together these used 2.9 vCPU-hours."]}}